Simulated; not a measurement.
{"formula": "LaZnSbO", "space_group": "P4/nmm", "property": "point defect", "of": {"defect": "La vacancy"}, "method": {"name": "HSE06 supercell at one k-point, with the atoms held where r²SCAN left them after a search in PBEsol, and corrected for its size", "program": "VASP 6.6.1, with our DFT code for the band gap and the permittivities, and pydefect 0.10.1 for the correction"}, "notes": ["Charges from +1 to −3 were calculated, in a supercell of 48 atoms whose images lie 9.5 Å apart. There, at one mean-value k-point, away from Γ, VASP relaxed nine defect structures with PBEsol, and then, with r²SCAN, the best at each charge that the defect held. A relaxation stops, often at its first step in the second functional, once it is predicted to gain under 4 meV more in the first or 8 meV in the second, and that gain is counted. One that runs out of steps may have up to 50 meV left. The size correction (after Kumagai and Oba) uses a static permittivity of 24 to 26 by axis, from our DFT code's perturbation theory with r²SCAN. That functional gives this crystal a direct gap of only 0.20 eV, so the permittivity is a rough one, from a coarse k-mesh that avoids the points of high symmetry.", "At a charge of −1 or above, the vacancy's holes can bond the anions around it in many ways. So further starting structures brought those anions together, or moved one towards the empty site. The most promising new structures, if any, were also relaxed in r²SCAN, and count where it finds them clearly lower. A still lower one isn't ruled out.", "A shallow level's depth isn't the hybrid's own, since the model takes its mass and permittivity from the study in r²SCAN.", "The remaining notes are on the crystal's structure and ground state.", "With spin–orbit coupling a gap in r²SCAN is usually too narrow, so it needn't be nearer the real one than the gap without."], "caution": "Some of these results are doubtful; see the notes after them.", "structure": {"origin_choice": 2, "cell": {"a": 4.228, "c": 9.602}, "sites": [["La", "2c", 0.25, 0.25, 0.3796], ["Zn", "2a", 0.75, 0.25, 0], ["Sb", "2c", 0.25, 0.25, 0.8226], ["O", "2b", 0.75, 0.25, 0.5]], "relaxed_in": "r²SCAN", "starting_structure": "a calculated one from the Materials Project"}, "values": {"host_band_gap_eV": 0.58, "stable_charges": [0, -1, -2, -3], "transition_levels": [{"charges": "0/-1", "above_valence_band_eV": 0.01, "below_conduction_band_eV": 0.57, "kind": "shallow acceptor"}, {"charges": "-1/-2", "above_valence_band_eV": 0.05, "below_conduction_band_eV": 0.53, "kind": "shallow acceptor"}, {"charges": "-2/-3", "above_valence_band_eV": 0.11, "below_conduction_band_eV": 0.47, "kind": "shallow acceptor"}]}, "ground_state": {"method": "r²SCAN", "program": "our DFT code", "energy_above_hull_meV_per_atom": 0, "magnetic_order": "none"}, "notes_on_the_results": {"notes": ["VASP then ran HSE06 on two of the defect's structures and on the perfect cell, with the atoms held. Those are the states that were stable in r²SCAN or might become so, and the hybrid hasn't tested any other charge. The valence-band top is the perfect cell's highest level, moved by r²SCAN's step from its k-point to the true top, and the gap of 0.6 eV is HSE06's by our DFT code. Spin–orbit coupling is left out, and may narrow that gap by up to a few tenths of an eV.", "As the Fermi level rises through the gap, the defect's charge goes from 0 to −1, then −2, then −3. (0/−1) is shallow: no deeper state of its hole was found, and a hydrogen-like model with a calculated band mass of 0.55 free-electron masses binds it by roughly 0.012 eV. (−1/−2) is shallow: no deeper state of its hole was found, and a hydrogen-like model with a calculated band mass of 0.55 free-electron masses binds it by roughly 0.047 eV. (−2/−3) is shallow: no deeper state of its hole was found, and a hydrogen-like model with a calculated band mass of 0.55 free-electron masses binds it by roughly 0.11 eV. No positive state was found to be stable in the gap.", "Counting from the valence-band top, the study from r²SCAN's energies, in the same gap, has (0/−1) shallow, about 0.012 eV from the valence-band top by a hydrogen-like model; (−1/−2) shallow, about 0.047 eV from the valence-band top by a hydrogen-like model; (−2/−3) shallow, about 0.11 eV from the valence-band top by a hydrogen-like model.", "At a charge of −3, its 4 nearest O (at first 2.41 Å away) move about 0.3 Å outwards.", "In HSE06 some of the charge is in a band at a charge of −2, so that state is left out.", "These further numbers aren't settled. A state at a charge of −2 isn't counted, since some of the charge is in a band. If it is counted, then by HSE06's own states, at −2 and −3, (−2/−3) lies 0.29 eV above the valence-band top. The energy of so spread a hole depends on the cell. At its one k-point, the perfect crystal's highest filled level lies 0.12 eV below the valence-band top, and the hole gains up to 0.13 eV by exchange with itself.", "The remaining notes are on the crystal's structure and ground state.", "In r²SCAN, a gap as narrow as this crystal's is often half the real one, or less."], "on_the_method": {"known_error": "This sort of defect wasn't checked systematically, but donors' levels deeper than 0.1 eV were 0.3 eV from measured ones on average, and anion vacancies' 0.5 eV."}}, "run_times": {"this_property": ["Our DFT code, r²SCAN single point (8 atoms, 64 k-points): 8 s on 4 vCPUs (Intel Xeon).", "Our DFT code, HSE06 single point (8 atoms, 147 k-points): 2.0 min on 16 vCPUs (Intel Xeon).", "Our DFT code, HSE06 single point with band energies, 5 runs (8 atoms, 147 k-points): from 2.5 min (bands at 5 k-points) to 4.9 min (bands at 9 k-points) on 16 vCPUs (Intel Xeon), summing to 19 min.", "Our DFT code, r²SCAN single point with band energies (8 atoms, 147 k-points, bands at 4 k-points): 11 s on 4 vCPUs (Intel Xeon).", "Our DFT code, r²SCAN DFPT permittivity and Born charges with their ground state (8 atoms, 75 k-points): 5.6 min on 4 vCPUs (Intel Xeon).", "Our DFT code, r²SCAN DFPT Γ-point phonons with their ground state (8 atoms, 75 k-points): 6.2 min on 16 vCPUs (Intel Xeon).", "pydefect, finite-size charge corrections, 12 runs: 2 s each on 4 vCPUs (AMD EPYC), summing to 24 s.", "Its runs, timed or not, include those on the perfect crystal, and the semilocal search for the defect's structures."]}}